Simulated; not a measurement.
{"formula": "InGaO3", "space_group": "P6_3/mmc", "property": "relaxed structure and ground state", "method": {"name": "r²SCAN+D3", "program": "dft", "in_general": "The crystal is relaxed with density functional theory in a plane-wave PAW code, using r²SCAN+D3, with spin. That is r²SCAN, a meta-GGA functional, with the D3(BJ) correction for dispersion forces. DFT starts from a learned potential's guess (PET-MAD or PET-OMat) where that lies near the starting structure, and from the starting structure too where the guess goes far. A few collinear magnetic orders are tried wherever a moment survives, and the relaxation keeps the starting symmetry unless such an order lowers it. All this is at 0 K, for perfectly ordered crystals, without zero-point energy, spin–orbit coupling or a Hubbard U. D3 adds an attraction between pairs of atoms, whose strength goes by their elements and their numbers of neighbours. It is used with Becke–Johnson damping and without its three-body term. D4 has one, but its pair terms differ too, since they depend on charges and have other fitted numbers. In the binding between layers, chains or molecules, that difference outweighed the triples in about half of 38 crystals that we compared. For some elements the pairs' strength can change abruptly with the number of neighbours, which put steps of up to 75 meV per atom in the energies of their measured crystals as we scaled the cells. Such steps turned up with Cr, Mn, Fe, Co, Ni, Ge, Mo, Tc, Ru, Pd, In, Sn, W, Re, Tl and Pb, though seldom with some of them."}, "notes": ["The dispersion term of r²SCAN+D3 can change abruptly with an atom's number of neighbours. As we scaled measured crystals' cells, this put steps of up to 5 meV per atom in the energies of some with In. We didn't check this crystal or its elements' references for such a step. One could make its cell and energy wrong."], "values": {"volume_Å3_per_atom": 11.42, "density_g_per_cm3": 6.76, "formation_energy_eV_per_atom": -2.011, "band_gap_eV": 2.28, "least_direct_gap_eV": 2.52, "magnetic_order": "none"}, "structure": {"cell": {"a": 3.313, "c": 12.014}, "sites": [["In", "2a", 0, 0, 0], ["Ga", "2c", "1/3", "2/3", 0.25], ["O", "2b", 0, 0, 0.25], ["O", "4f", "1/3", "2/3", 0.0875]], "relaxed_in": "r²SCAN+D3", "starting_structure": "a measured one from the Crystallography Open Database", "before_relaxation": {"space_group": "P6_3/mmc", "cell": {"a": 3.31, "c": 12.039}, "sites": [["In", "2a", 0, 0, 0], ["Ga", "2c", "1/3", "2/3", 0.25], ["O", "2b", 0, 0, 0.25], ["O", "4f", "1/3", "2/3", 0.0861]]}}, "measured": ["Measured at an unlisted temperature: a = 3.310 Å and c = 12.039 Å (Shannon and Prewitt, Journal of Inorganic and Nuclear Chemistry 30, 1389, 1968; COD 4031807). The relaxed volume is the same. In the measured cell, the relaxed fractional coordinates put every atom within 0.02 Å of its measured place."], "notes_on_the_results": {"notes": ["Relaxed InGaO₃: space group P6_3/mmc, 10 atoms in the primitive cell, 11.42 Å³ per atom, 6.76 g/cm³", "Neighbours: In has 6 O at 2.18 Å [InO₆ octahedron, angles 81 to 99°]. Ga has 5 O (3 at 1.91 and 2 at 1.95 Å) [GaO₅ trigonal bipyramid]. O1 has 3 Ga at 1.91 Å. O2 has 1 Ga at 1.95 Å and 3 In at 2.18 Å. The shortest In–In distance is 3.31 Å, Ga–Ga 3.31 Å and In–Ga 3.56 Å.", "Formation energy: −2.011 eV per atom, from fcc In (space group Fm-3m, not its usual form), α-Ga (space group Cmce) and O₂ molecules.", "Magnetism: no moments survive from a start with parallel spins.", "Band gap (r²SCAN+D3): 2.28 eV, indirect, from a point near k = (0.25, 0, 0) to Γ. The least direct gap is 2.52 eV, at Γ. Here k is in the reciprocal axes of the conventional cell."]}, "run_times": {"this_calculation": ["r²SCAN+D3 single point, 2 runs (10 atoms): 6 s (363 k-points) and 12 s (98 k-points, spin-polarised) on 4 vCPUs (AMD EPYC).", "r²SCAN+D3 relaxation (10 atoms, 98 k-points, 6 steps): 7 s on 4 vCPUs (AMD EPYC).", "r²SCAN+D3 single point with band energies, 3 runs (10 atoms, 98 k-points): from 4 s (bands at 11 k-points) to 8 s (bands at 70 k-points) on 4 vCPUs (AMD EPYC), summing to 16 s.", "s-dftd3, D3 dispersion energies at several volumes (10 atoms): 1 s on 4 vCPUs (Intel Xeon).", "Together these used 2.8 vCPU-minutes."]}}